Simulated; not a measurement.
{"formula": "NiIr4CuGa2", "space_group": "P4/mmm", "property": "Bader charges", "method": {"name": "r²SCAN, with Bader's analysis of the density", "program": "our DFT code", "known_error": "In our tests on over 100 crystals, our DFT code's and VASP's mean charges of an element differed by 0.01 e in the median, and by about 0.3 e at most, in perchlorates, where our DFT code's match a calculation with all the electrons."}, "notes": ["A Bader charge is not an oxidation state: in a salt it's usually smaller, and in an alloy it also counts how the atoms share the space.", "Our own script averages the atoms' charges, and gives any maximum of the density on a bond between two like atoms of a non-metal or metalloid to those atoms.", "Electrons between the atoms, as in an electride, count as an atom's unless the density has a maximum there.", "The values leave out spin–orbit coupling.", "The remaining notes are on the crystal's structure and ground state.", "r²SCAN can give a metal moments that are too large, or that the real one lacks, and can choose the wrong order."], "structure": {"cell": {"a": 4.216, "c": 5.97}, "sites": [["Ni", "1a", 0, 0, 0], ["Ir", "4i", 0, 0.5, 0.2472], ["Cu", "1d", 0.5, 0.5, 0.5], ["Ga", "1b", 0, 0, 0.5], ["Ga", "1c", 0.5, 0.5, 0]], "relaxed_in": "r²SCAN", "starting_structure": "a calculated one from the Open Quantum Materials Database"}, "values": {"mean_charges_e": {"Ni": 0.44, "Ir": -0.63, "Cu": 0.35, "Ga": 0.86}, "mean_basin_volumes_Å3": {"Ni": 9.4, "Ir": 17.0, "Cu": 9.5, "Ga": 9.6}}, "ground_state": {"method": "r²SCAN", "program": "our DFT code", "energy_above_hull_meV_per_atom": 46, "magnetic_order": "ferromagnetic"}, "run_times": {"this_property": ["Our DFT code, r²SCAN single point with Bader charges (8 atoms, 1,152 k-points, spin-polarised): 35 s on 16 vCPUs (AMD EPYC)."]}}